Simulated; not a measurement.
{"formula": "Sr2Ni3F10", "space_group": "C2/m", "property": "relaxed structure and formation energy", "method": {"name": "r²SCAN+U (U = 2.4 eV on Ni)", "program": "dft", "known_error": "On oxides and halides with a U in our tests, it missed measured formation enthalpies by 0.03 eV per atom and volumes by 1% on average. Its competing phases and elements may have used any of our builds. Put on one zero, their energies agreed within 0.13 meV per atom in nine of ten, but about one magnetic run in fifty ended in another state."}, "notes": ["A learned potential took the relaxation's first steps, and DFT finished it. No distortion of lower symmetry was looked for, except any that an order of spins or orbitals brings, so the crystal may be unstable against one.", "The hull is built from a list of measured and predicted phases of these elements, in the same method. Most of those were relaxed by a learned potential and then loosely by DFT, which in a few left the potential's cell as it was.", "The energies of the metals with a U, and of O₂, F₂ and Cl₂, each have a shift that is fitted to measured formation enthalpies.", "In our tests on fluorides of Cr and Co, the method favoured the metal's higher valence by about 0.2 eV per metal atom, which bears on the energy above the hull.", "A label such as Sr1 counts that element's sites, in the structure's order.", "The formation energy is relative to fcc Sr (ferromagnetic in r²SCAN, unlike the real metal; the moments lower that metal by about 8 meV per Sr atom), Ni's fitted energy and F₂'s fitted energy.", "Our list of phases has no other structure of this formula, so none was compared.", "Its gap is called direct or indirect in the zone of the magnetic cell, which is twice as large as the crystal's primitive cell and folds its bands.", "In our tests on five chlorides and bromides, the gap in r²SCAN with a U was up to 1.5 eV too narrow. We have tested no fluoride, whose gap may be several eV too narrow.", "r²SCAN+U can choose the wrong magnetic order, or give one to a crystal that really has none."], "structure": {"cell": {"a": 18.056, "b": 5.846, "c": 7.513, "beta": 110.76}, "sites": [["Sr", "4i", 0.1144, 0, 0.7136], ["Sr", "4i", 0.2209, 0, 0.3226], ["Ni", "4g", 0, 0.2418, 0], ["Ni", "4i", 0.3219, 0, 0.9733], ["Ni", "4i", 0.4252, 0, 0.5397], ["F", "4e", 0.25, 0.25, 0], ["F", "4h", 0, 0.2611, 0.5], ["F", "4i", 0.0104, 0, 0.1926], ["F", "4i", 0.2588, 0, 0.7031], ["F", "4i", 0.3656, 0, 0.256], ["F", "4i", 0.4844, 0, 0.8159], ["F", "8j", 0.1154, 0.2291, 0.0431], ["F", "8j", 0.1514, 0.2547, 0.4729]], "relaxed_in": "r²SCAN+U (U = 2.4 eV on Ni)", "before_relaxation": {"source": "a calculated one from the Alexandria database", "space_group": "C2/m", "cell": {"a": 18.242, "b": 5.924, "c": 7.618, "beta": 110.86}, "sites": [["Sr", "4i", 0.1144, 0, 0.7134], ["Sr", "4i", 0.2194, 0, 0.3229], ["Ni", "4g", 0, 0.2422, 0], ["Ni", "4i", 0.3216, 0, 0.9744], ["Ni", "4i", 0.4248, 0, 0.5397], ["F", "4e", 0.25, 0.25, 0], ["F", "4h", 0, 0.2626, 0.5], ["F", "4i", 0.0098, 0, 0.1905], ["F", "4i", 0.2583, 0, 0.7053], ["F", "4i", 0.3654, 0, 0.256], ["F", "4i", 0.4831, 0, 0.816], ["F", "8j", 0.1155, 0.2304, 0.0429], ["F", "8j", 0.1518, 0.2551, 0.4744]]}}, "values": {"formation_energy_eV_per_atom": -3.056, "energy_above_hull_meV_per_atom": 31, "band_gap_eV": 5.1, "gap_is_direct": false, "least_direct_gap_eV": 5.11, "density_g_per_cm3": 4.85, "volume_Å3_per_atom": 12.36, "magnetic_order": "antiferromagnetic", "kind_of_order_is_decided_in_this_method": true, "net_moment_μB_per_formula_unit": 0.0, "dimensions_of_bonding": 3, "is_polar": false, "nearest_neighbours_Å": {"Ni–F": 1.94, "Sr–F": 2.46}, "neighbours": {"Sr1 and Sr2": "12 F at 2.46 to 3.03 Å [more F from 3.57 Å]", "Ni1, Ni2 and Ni3": "6 F at 1.94 to 2.04 Å [NiF₆ octahedron, angles 80 to 107°]", "F1": "2 Ni at 2.01 Å (180° apart) and 4 Sr (2 at 3.00 and 2 at 3.03 Å)", "F2": "2 Ni at 2.04 Å (93° apart) and 2 Sr at 2.61 Å", "F3": "2 Ni at 1.98 Å (91° apart) and 1 Sr at 2.59 Å", "F4": "1 Ni at 1.94 Å and 4 Sr (1 at 2.64, 1 at 2.69 and 2 at 2.96 Å)", "F5": "2 Ni at 1.99 and 2.02 Å (172° apart) and 3 Sr (1 at 2.83 and 2 at 2.94 Å)", "F6": "3 Ni (1 at 1.97 and 2 at 2.00 Å)", "F7": "2 Ni at 1.98 and 1.99 Å (123° apart) and 2 Sr at 2.65 and 2.81 Å", "F8": "1 Ni at 1.97 Å and 3 Sr (1 at 2.46, 1 at 2.61 and 1 at 2.69 Å)"}, "shortest_distances_of_other_pairs_Å": {"Ni–Ni": 2.83, "Sr–Ni": 3.42, "Sr–Sr": 3.84}, "lowest_mixture_of_other_formulas": [{"formula": "NiF2", "space_group": "P4_2/mnm", "share_of_atoms": 0.6, "formation_energy_eV_per_atom": -2.309, "structure_is_from": "the Materials Project"}, {"formula": "SrF2", "space_group": "Fm-3m", "share_of_atoms": 0.4, "formation_energy_eV_per_atom": -4.254, "structure_is_from": "the Materials Project"}], "energy_above_that_mixture_meV_per_atom": 31}, "notes_on_the_results": {"notes": ["Through its 12 F, Sr1 shares faces with 4 Sr and 5 Ni, edges with 1 Sr and 2 Ni, and corners with 4 Sr and 2 Ni. Through its 12 F, Sr2 shares faces with 6 Sr and 4 Ni, and corners with 4 Sr and 5 Ni. Through its 6 F, Ni1 shares edges with 2 Sr and 2 Ni, and corners with 2 Sr and 4 Ni (Ni–F–Ni 123 to 128°). Through its 6 F, Ni2 shares faces with 6 Sr, and corners with 1 Sr and 5 Ni (Ni–F–Ni 123 to 180°). Through its 6 F, Ni3 shares faces with 3 Sr, an edge with 1 Ni, and corners with 4 Sr and 3 Ni (Ni–F–Ni 128 to 172°).", "Occupations of the d shells' natural orbitals, out of 1 for each spin, with U = 2.4 eV on Ni: Ni1, majority 1.00 × 5 and minority 1.00 × 3, 0.11 × 2; Ni2, majority 1.00 × 5 and minority 1.00 × 3, 0.12, 0.10; Ni3, majority 1.00 × 5 and minority 1.00 × 3, 0.11, 0.10."]}, "run_times": {"relaxation_and_ground_state": ["The learned potential PET-OMat, first guess at the structure, which DFT may not use (30 atoms): 9 s on 4 vCPUs (AMD EPYC).", "r²SCAN+U single point, 39 runs (spin-polarised): from 8 s (30 atoms, 16 k-points, light settings) to 2.0 min (30 atoms, 128 k-points) on 16 vCPUs, summing to 12 min.", "r²SCAN+U single point, 13 runs (30 atoms, 16 k-points, light settings): from 20 s to 43 s (spin-polarised) on 4 vCPUs (Intel Xeon), summing to 7.5 min.", "r²SCAN+U relaxation (30 atoms, 36 k-points, spin-polarised, 5 steps): 33 s on 16 vCPUs (Intel Xeon).", "r²SCAN+U single point with band energies, 2 runs (60 atoms, 64 k-points, spin-polarised): 2.6 min (bands at 61 k-points) and 2.6 min (bands at 47 k-points) on 16 vCPUs (Intel Xeon).", "Together these used 5.3 vCPU-hours."]}}